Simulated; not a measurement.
{"formula": "Tl5AmS4", "space_group": "C2/m", "property": "Bader charges", "method": {"name": "r²SCAN+rVV10, with Bader's analysis of the density", "program": "our DFT code", "known_error": "In our tests on over 100 crystals, our DFT code's and VASP's mean charges of an element differed by 0.01 e in the median, and by about 0.3 e at most, in perchlorates, where our DFT code's match a calculation with all the electrons."}, "notes": ["Sites are numbered by element in the order of the structure's list, and are given only where an element's atoms differ by 0.05 e or more.", "A Bader charge is not an oxidation state: in a salt it's usually smaller, and in an alloy it also counts how the atoms share the space.", "Our own script averages the atoms' charges, and gives any maximum of the density on a bond between two like atoms of a non-metal or metalloid to those atoms.", "Electrons between the atoms, as in an electride, count as an atom's unless the density has a maximum there.", "The values leave out spin–orbit coupling.", "The remaining notes are on the crystal's structure and ground state.", "Nearly all the compounds of Am from which the hull is built are copies of like elements' compounds, so a missing competing phase is likelier than usual.", "A partly filled 5f shell has several states in r²SCAN, and a calculation can end in one that is up to 0.1 eV per atom above the lowest, with another gap and another ranking of the magnetic orders. In our tests against measurement, r²SCAN bound trivalent americium too weakly, by about 0.8 eV for each Am atom, and tetravalent by 0.4. So it can make americium divalent where it really isn't.", "The ground state's moments on americium are the spins alone, without the orbital moments that spin–orbit coupling brings. In trivalent americium, the usual kind, the orbital moment cancels the spin, so americium may really have no moment.", "r²SCAN puts the filled 5f levels of americium too high and the empty ones too low, which can close a gap, and then makes its magnetic order unreliable.", "r²SCAN+rVV10 can give a metal moments that are too large, or that the real one lacks, and can choose the wrong order."], "caution": "The crystal's structure or ground state is in some doubt; see the notes after the results.", "values": {"mean_charges_e": {"Tl": 0.51, "Am": 1.75, "S": -1.07}, "charges_of_unlike_sites_e": {"Tl1": 0.56, "Tl2": 0.48, "Tl3": 0.51, "S1": -1.04, "S2": -1.1}, "mean_basin_volumes_Å3": {"Tl": 31.0, "Am": 20.1, "S": 27.7}}, "structure": {"cell": {"a": 18.131, "b": 4.154, "c": 8.218, "beta": 112.41}, "sites": [["Tl", "2a", 0, 0, 0], ["Tl", "4i", 0.3036, 0, 0.1914], ["Tl", "4i", 0.3446, 0, 0.7104], ["Am", "2c", 0, 0, 0.5], ["S", "4i", 0.1612, 0, 0.5355], ["S", "4i", 0.4677, 0, 0.2568]], "relaxed_in": "r²SCAN+rVV10", "starting_structure": "a guess, made by putting other elements into another crystal's structure, with its cell estimated from like compounds, by learned potentials and a fit to DFT's volumes"}, "ground_state": {"method": "r²SCAN+rVV10", "program": "our DFT code", "energy_above_hull_meV_per_atom": 24, "magnetic_order": "ferromagnetic", "kind_of_order_is_decided_in_this_method": false}, "notes_on_the_results": {"notes": ["The remaining notes are on the crystal's structure and ground state.", "The magnetic order is undecided, since the lowest states are too close to rank with confidence.", "The ground state's bands, in r²SCAN+rVV10, touch or overlap only slightly, and that functional can close a real gap.", "Spin–orbit coupling takes the ground state's density of states at the Fermi level from 0.20 to 0.45 per eV per atom."]}, "run_times": {"this_property": ["Our DFT code, r²SCAN+rVV10 single point with Bader charges (10 atoms, 392 k-points, spin-polarised): 2.1 min on 16 vCPUs (Intel Xeon)."]}}